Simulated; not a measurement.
{"formula": "YAlSe3", "space_group": "Pm", "property": "relaxed structure and formation energy", "method": {"name": "r²SCAN+rVV10", "program": "dft"}, "notes": ["A learned potential took the relaxation's first steps, and DFT finished it. No distortion of lower symmetry was looked for, except any that an order of spins or orbitals brings, so the crystal may be unstable against one.", "The hull is built from a list of measured and predicted phases of these elements, in the same method. Most of those were relaxed by a learned potential and then loosely by DFT, which in a few left the potential's cell as it was.", "In our tests the cohesive energies of 22 transition metals missed by 0.4 eV per atom on average, and a compound carries its elements' errors in proportion.", "A label such as Y1 counts that element's sites, in the structure's order.", "The formation energy is relative to hcp Y (ferromagnetic in r²SCAN+rVV10, unlike the real metal; the moments lower that metal by about 40 meV per Y atom), fcc Al and trigonal Se.", "The gap in r²SCAN+rVV10 is typically 20 to 30% too narrow, by our tests."], "values": {"formation_energy_eV_per_atom": -1.564, "energy_above_hull_meV_per_atom": 30, "cohesive_energy_eV_per_atom": 4.8, "band_gap_eV": 1.92, "gap_is_direct": false, "least_direct_gap_eV": 1.94, "density_g_per_cm3": 4.27, "volume_Å3_per_atom": 27.46, "magnetic_order": "none", "dimensions_of_bonding": 3, "is_polar": true, "nearest_neighbours_Å": {"Al–Se": 2.32, "Y–Se": 2.8}, "neighbours": {"Y1": "6 Se at 2.80 to 3.00 Å [YSe₆ octahedron, angles 86 to 94°]", "Y2": "7 Se (6 at 2.83 to 2.96 and 1 at 3.37 Å)", "Al1 and Al2": "4 Se at 2.32 to 2.43 Å [AlSe₄ tetrahedron, angles 106 to 119°]", "Se1": "2 Al at 2.42 Å (106° apart) and 1 Y at 2.91 Å", "Se2": "2 Al at 2.43 Å (106° apart) and 2 Y at 3.00 and 3.37 Å", "Se3": "2 Al at 2.40 and 2.42 Å (122° apart) and 2 Y at 2.96 Å", "Se4": "4 Y (2 at 2.84 and 2 at 2.90 Å)", "Se5 and Se6": "1 Al at 2.32 to 2.37 Å and 2 Y at 2.80 to 2.83 Å"}, "shortest_distances_of_other_pairs_Å": {"Y–Al": 3.43, "Y–Y": 3.88, "Al–Al": 3.88}, "lowest_mixture_of_other_formulas": [{"formula": "Y2Se3", "space_group": "Fddd", "share_of_atoms": 0.5, "formation_energy_eV_per_atom": -2.192, "structure_is_from": "the Materials Project"}, {"formula": "Al2Se3", "space_group": "Pnma", "share_of_atoms": 0.5, "formation_energy_eV_per_atom": -0.996, "structure_is_by_analogy": true}], "energy_above_that_mixture_meV_per_atom": 30}, "structure": {"cell": {"a": 7.236, "b": 3.883, "c": 9.793, "beta": 93.71}, "sites": [["Y", "1a", 0, 0, 0], ["Y", "1a", 0.3061, 0, 0.3614], ["Al", "1b", 0.0765, 0.5, 0.7204], ["Al", "1b", 0.7497, 0.5, 0.3478], ["Se", "1a", 0.2615, 0, 0.787], ["Se", "1a", 0.7037, 0, 0.2007], ["Se", "1b", 0.0466, 0.5, 0.4724], ["Se", "1b", 0.2189, 0.5, 0.1473], ["Se", "1b", 0.5251, 0.5, 0.506], ["Se", "1b", 0.8054, 0.5, 0.8431]], "relaxed_in": "r²SCAN+rVV10", "before_relaxation": {"source": "a calculated one from the Alexandria database", "space_group": "Pm", "cell": {"a": 7.395, "b": 3.911, "c": 9.942, "beta": 93.57}, "sites": [["Y", "1a", 0, 0, 0], ["Y", "1a", 0.2983, 0, 0.3596], ["Al", "1b", 0.0715, 0.5, 0.7202], ["Al", "1b", 0.7481, 0.5, 0.3471], ["Se", "1a", 0.2545, 0, 0.7864], ["Se", "1a", 0.7072, 0, 0.2004], ["Se", "1b", 0.0433, 0.5, 0.4724], ["Se", "1b", 0.2138, 0.5, 0.1477], ["Se", "1b", 0.5181, 0.5, 0.4997], ["Se", "1b", 0.8063, 0.5, 0.845]]}}, "notes_on_the_results": {"notes": ["Through its 6 Se, Y1 shares edges with 3 Y and 2 Al, and corners with 3 Y (Y–Se–Y 156 to 167°) and 2 Al. Through its 7 Se, Y2 shares faces with 2 Y, edges with 1 Y and 2 Al, and corners with 3 Y and 4 Al. Through its 4 Se, Al1 shares edges with 2 Y, and corners with 2 Y and 3 Al (Al–Se–Al 106 to 122°). Through its 4 Se, Al2 shares edges with 2 Y, and corners with 4 Y and 3 Al (Al–Se–Al 106 to 122°).", "The Al₂Se₃ in the mixture lies 5 meV per atom below a measured form, which is in space group Cc (COD 2310488).", "Another structure of this formula, one from Alexandria in space group Pm too, lies 5 meV per atom below the crystal, which counts as a tie, and has nearly the same volume.", "No moments survive from a start with parallel spins.", "The band gap is indirect, from a point near k = (0.14, 0, 0.26) to Γ. At their nearest, the two edges' k-points lie 0.21 Å⁻¹ apart. The least direct gap lies at Γ. Here k is in the reciprocal axes of the conventional cell."], "on_the_method": {"known_error": "On compounds with a large volume per atom in our tests, it missed measured formation enthalpies by 0.06 eV per atom and volumes by 1.7% on average. Its competing phases and elements may have used any of our builds. Put on one zero, their energies agreed within 0.13 meV per atom in nine of ten, but about one magnetic run in fifty ended in another state."}}, "run_times": {"relaxation_and_ground_state": ["The learned potential PET-MAD, first guess at the structure, which DFT may not use (10 atoms): 11 s on 4 vCPUs (AMD EPYC).", "r²SCAN+rVV10 single point (10 atoms, 36 k-points, spin-polarised): 21 s on 4 vCPUs (AMD EPYC).", "r²SCAN+rVV10 single point (10 atoms, 140 k-points): 7 s on 16 vCPUs (AMD EPYC).", "r²SCAN+rVV10 relaxation (10 atoms, 36 k-points, 8 steps): 14 s on 16 vCPUs (AMD EPYC).", "r²SCAN+rVV10 single point with band energies (10 atoms, 36 k-points, bands at 101 k-points): 12 s on 16 vCPUs (AMD EPYC).", "r²SCAN+rVV10 single point with band energies, 2 runs (10 atoms, 36 k-points): 13 s (bands at 10 k-points) and 20 s (bands at 30 k-points) on 4 vCPUs (AMD EPYC).", "Together these used 13 vCPU-minutes."]}}